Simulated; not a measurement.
{"formula": "LaCuAl3", "space_group": "I4mm", "property": "vacancy", "of": {"defect": "Al vacancy", "site": ["Al", "2a", 0, 0, 0.5937], "charge": 0}, "method": {"name": "r²SCAN supercell, relaxed in a fixed cell", "program": "dft", "known_error": "In 25 pure metals the vacancy's energy was 0.3 eV from the measured one on average and up to 1.1 eV off; no alloy or metallic compound was checked, and of magnetic compounds only two oxides, whose O vacancies were 0.3 and 0.9 eV too high."}, "notes": ["It is in a supercell of 50 atoms that repeats every 9.6 Å.", "In the compound the chemical potential of Al is at most its element's, and wherever it is lower, the vacancy costs less by as much.", "An element's sites are numbered in the order in which the structure lists them."], "values": {"formation_energy_with_its_atom_put_in_its_element_eV": 1.97, "the_same_with_no_atom_moved_eV": 2.03, "element_as": "fcc Al (space group Fm-3m)", "change_of_net_moment_muB": 0.0}, "structure": {"cell": {"a": 4.286, "c": 10.669}, "sites": [["La", "2a", 0, 0, 0], ["Cu", "2a", 0, 0, 0.3655], ["Al", "2a", 0, 0, 0.5937], ["Al", "4b", 0, 0.5, 0.25]], "relaxed_in": "r²SCAN", "starting_structure": "a calculated one from the Materials Project"}, "ground_state": {"method": "r²SCAN", "program": "dft", "energy_above_hull_meV_per_atom": 0, "magnetic_order": "none"}, "notes_on_the_results": {"notes": ["Of the sites that DFT relaxed, the cheapest is Al1.", "Relaxing moves the nearest atoms: 1 Cu by 0.09 Å outwards; 4 Al by 0.06 Å inwards on average.", "A learned potential (PET-OMat) gave DFT its first guesses, and found no other low minimum by pushing the atoms around this vacancy. Also relaxed: Al2, 0.34 eV higher (its largest move is Al's 0.20 Å). That comparison is only on the relaxation's coarser k-points."]}, "run_times": {"this_property": ["The learned potential PET-OMat, relaxations of a supercell with a vacancy (49 atoms, 2 defect positions): 24 s on 16 vCPUs (Intel Xeon).", "r²SCAN relaxation in a fixed cell, 3 runs (18 k-points, 4 steps): from 31 s (50 atoms) to 35 s (49 atoms) on 16 vCPUs (AMD EPYC), summing to 1.7 min.", "r²SCAN single point, 8 runs: from 16 s (5 atoms, 1,600 k-points) to 2.5 min (49 atoms, 160 k-points) on 16 vCPUs (AMD EPYC), summing to 7.8 min.", "r²SCAN single point (5 atoms, 180 k-points): 10 s on 4 vCPUs (AMD EPYC).", "Together these used 2.6 vCPU-hours.", "Its runs, timed or not, include those on the perfect crystal, but not any shared ones behind its element's energy."]}}